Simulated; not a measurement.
{"formula": "K5AgCl6", "space_group": "C2/m", "property": "effective masses", "method": {"name": "r²SCAN+rVV10 without spin–orbit coupling or phonons, as the bare bands' conductivity masses, averaged over each edge's carriers at 300 K", "program": "The DFT code and BoltzTraP2 26.3.1", "known_error": "We have no test on bands as narrow as its holes', whose masses depend strongly on the functional, and whose real carriers often hop as small polarons, while in our tests the electrons' masses of 12 semiconductors were 8% off HSE06's."}, "notes": ["A carrier's mass is the harmonic mean over directions.", "The distance to the next band is the least at one k-point, among the states within 0.1 eV of the edge.", "Values are capped at 50 mₑ. A heavier mass is only rough, and the interpolation's noise can make it far too light.", "Coordinates of k are in the reciprocal axes of the conventional cell.", "The remaining notes are on the crystal's structure and ground state.", "r²SCAN+rVV10 puts Cu's and Ag's filled d levels too high, so such a compound's gap is typically 1 to 2 eV too narrow, and can close."], "values": {"electron_mass_mₑ": 0.5, "electron_masses_by_direction_mₑ": {"normal to the ab plane": 0.49, "along a": 0.5, "along b": 0.52}, "electron_density_of_states_mass_mₑ": 0.49, "effective_density_of_conduction_states_at_300_K_per_cm3": 8.6e+18, "conduction_bottom_at": "Γ", "distance_to_the_next_conduction_band_eV": 2.51, "hole_mass_mₑ": 17, "hole_masses_by_direction_mₑ": {"along [10−1]": 7.6, "along [101]": 28, "along b": "over 50"}, "hole_density_of_states_mass_mₑ": 16, "effective_density_of_valence_states_at_300_K_per_cm3": 1.6e+21, "valence_top_at": "zone-boundary point k = (0, 0, 0.5)", "distance_to_the_next_valence_band_eV": 0.01}, "structure": {"cell": {"a": 7.469, "b": 12.961, "c": 7.455, "beta": 109.49}, "sites": [["K", "2a", 0, 0, 0], ["K", "4g", 0, 0.3308, 0], ["K", "4h", 0, 0.1664, 0.5], ["Ag", "2d", 0, 0.5, 0.5], ["Cl", "4i", 0.2692, 0, 0.735], ["Cl", "8j", 0.2628, 0.1574, 0.2609]], "relaxed_in": "r²SCAN+rVV10", "starting_structure": "a calculated one from the Alexandria database"}, "ground_state": {"method": "r²SCAN+rVV10", "program": "dft", "energy_above_hull_meV_per_atom": 25, "magnetic_order": "none"}, "notes_on_the_results": {"notes": ["Holes, whose edge lies at the zone-boundary point k = (0, 0, 0.5): 7.60 mₑ along [10−1], 27.8 along [101] and 160 along b, with a harmonic mean of 17.3. Their density-of-states mass, with all bands and valleys, is 15.7 mₑ. At the edge's own wavevector, the next band lies 0.13 eV lower. Among the states within 0.1 eV of the edge, that vertical distance falls to about 0.01 eV."]}, "run_times": {"this_property": ["r²SCAN+rVV10 single point with band energies, 5 runs (12 atoms, 3×3×3 k-mesh): from 7 s (bands at 55 k-points) to 24 s (bands at 320 k-points) on 16 vCPUs (Intel Xeon), summing to 77 s.", "BoltzTraP2, band interpolation and Boltzmann transport (12 atoms, 3 bands, 432 irreducible k-points): 5 s on 4 vCPUs (AMD EPYC).", "Together these used 21 vCPU-minutes."]}}